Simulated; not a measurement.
{"formula": "CoGeO3", "space_group": "C2/c", "property": "dielectric response", "method": {"name": "r²SCAN+U (U = 2.3 eV on Co) finite displacements for the vibrations and the Born charges, by forces and Berry phases, and HSE06 perturbation theory for the electronic permittivity, at 0 K, in its magnetic order", "program": "dft", "known_error": "In our tests of this method on magnetic insulators in which HSE06 gave a value, most of them with a U, the electronic permittivity was typically 5% from the measured one (12 crystals, whose mean errors reached 10%), and the static one typically 7% (15, many measured at room temperature, whose mean errors reached 21%)."}, "notes": ["Perturbation theory here doesn't take r²SCAN with spin, so the electronic permittivity is HSE06's, on the same structure.", "The indices and the reflectance, at normal incidence, hold well below the gap and above the vibrations, and the polarisability is by Clausius and Mossotti's relation. A single permittivity is a mean over directions, and the single index and the reflectance follow from the mean electronic permittivity. The principal indices are listed lowest first, and the birefringence is their spread.", "Tensors have x along a and y in the plane of a and b, and a Born tensor is that of the atom at its site's listed position, with a row for each direction of the field. An element's sites are numbered in the structure's order.", "The listed frequencies are harmonic, at Γ and transverse, with each degenerate set given once. Stability away from Γ wasn't calculated.", "The remaining notes are on the crystal's structure and ground state.", "A real form can lie above another if it is made at high pressure or temperature. DFT can also misrank two forms, as r²SCAN puts rutile above anatase, and hcp Co above bcc.", "In our tests on oxides, the gap in r²SCAN with a U missed measured ones by 0.5 eV on average, and was about as often too wide as too narrow.", "r²SCAN+U can choose the wrong magnetic order, or give one to a crystal that really has none."], "structure": {"cell": {"a": 9.638, "b": 9.051, "c": 5.184, "beta": 101.18}, "sites": [["Co", "4e", 0, 0.0923, 0.25], ["Co", "4e", 0, 0.731, 0.25], ["Ge", "8f", 0.1984, 0.4063, 0.2875], ["O", "8f", 0.1176, 0.2564, 0.1178], ["O", "8f", 0.1172, 0.0908, 0.635], ["O", "8f", 0.139, 0.4326, 0.5931]], "relaxed_in": "r²SCAN+U (U = 2.3 eV on Co)", "starting_structure": "a measured one from the Crystallography Open Database"}, "values": {"static_permittivity": 8.69, "electronic_permittivity": 3.67, "ionic_permittivity": 5.02, "refractive_index": 1.92, "principal_refractive_indices": [1.895, 1.903, 1.948], "birefringence": 0.053, "reflectance_below_the_gap": 0.099, "electronic_polarisability_Å3_per_formula_unit": 6.23, "static_permittivity_tensor": [[10.4, 0, -0.16], [0, 7.56, 0], [-0.16, 0, 8.15]], "electronic_permittivity_tensor": [[3.63, 0, 0.08], [0, 3.62, 0], [0.08, 0, 3.75]], "born_charges_e": [{"site": "Co1", "mean": 2.29, "tensor": [[2.27, 0, 0.08], [0, 2.51, 0], [0.08, 0, 2.1]]}, {"site": "Co2", "mean": 2.32, "tensor": [[2.36, 0, -0.01], [0, 2.03, 0], [0.08, 0, 2.57]]}, {"site": "Ge", "mean": 3.38, "tensor": [[3.42, 0.29, 0.14], [-0.2, 3.18, 0.17], [0.11, -0.1, 3.56]]}, {"site": "O1", "mean": -1.8, "tensor": [[-1.66, -0.48, -0.28], [-0.4, -1.86, -0.23], [-0.25, -0.1, -1.89]]}, {"site": "O2", "mean": -1.93, "tensor": [[-2.45, -0.04, -0.27], [0.1, -1.68, 0.07], [-0.27, 0, -1.65]]}, {"site": "O3", "mean": -1.96, "tensor": [[-1.63, -0.15, 0.37], [-0.16, -1.91, -0.53], [0.33, -0.55, -2.35]]}], "infrared_active_frequencies_cm-1": [135, 160, 168, 194, 206, 224, 227, 256, 265, 266, 282, 313, 319, 361, 382, 389, 414, 430, 464, 527, 582, 700, 711, 727, 779, 805, 818], "permittivity_that_each_adds": [0.09, 0.01, 0.05, 0.92, 0.13, 0.54, 0.03, 0.01, 0.29, 0.08, 0.0, 0.06, 0.0, 0.02, 0.59, 0.73, 0.2, 0.19, 0.02, 0.3, 0.05, 0.18, 0.1, 0.32, 0.02, 0.04, 0.06], "other_optical_frequencies_cm-1": [102, 112, 138, 146, 149, 166, 171, 196, 233, 251, 251, 282, 296, 297, 321, 334, 376, 394, 398, 412, 458, 460, 554, 568, 699, 704, 766, 769, 799, 816], "highest_polar_longitudinal_frequency_cm-1": 861}, "ground_state": {"method": "r²SCAN+U", "program": "dft", "energy_above_hull_meV_per_atom": 12, "magnetic_order": "antiferromagnetic"}, "notes_on_the_results": {"notes": ["Of the 5.02 that the ions add to the mean permittivity, 0.92 comes from the vibration at 194 cm⁻¹ (kinetic energy 53% O, 27% Co and 20% Ge), 0.73 from that at 389 cm⁻¹ (79% O and 17% Co) and 0.59 from that at 382 cm⁻¹ (84% O and 11% Ge). The polar vibrations' mean frequency, weighted by what each adds and taken over inverse squares, is 285 cm⁻¹. That leaves out those under 168 cm⁻¹, which together add only 0.10.", "The lowest optical vibration's kinetic energy is 50% Ge, 35% Co and 15% O, and the highest one's 85% O and 15% Ge.", "The structure's symmetry forbids piezoelectricity.", "For comparison, the crystal was relaxed again and calculated wholly in PBEsol, with a U of 3.32 eV on Co. Its volume there is 0.8% smaller. That gives a mean electronic permittivity of 4.50 and a static one of 9.88, with the lowest vibration at 98 cm⁻¹. That relaxation, and any run in PBEsol with phonons or Berry phases, count in this record's times, but not in its values.", "The remaining notes are on the crystal's structure and ground state.", "Another structure of this formula, one built by analogy with a form of MnGeO₃, in space group R-3, lies 8 meV per atom below the crystal."]}, "run_times": {"this_property": ["r²SCAN+U finite-difference Γ-point phonons with their ground state (40 atoms, 45 k-points, spin-polarised): 3.2 h on 16 vCPUs (AMD EPYC).", "r²SCAN+U single point with Berry-phase polarisation, 31 runs (40 atoms, 72 k-points, spin-polarised): 3.8 to 12 min each on 16 vCPUs (AMD EPYC), summing to 5.1 h.", "HSE06 single point (40 atoms, 12 k-points, spin-polarised): 26 min on 16 vCPUs (AMD EPYC).", "HSE06 DFPT permittivity and Born charges with their ground state (40 atoms, 12 k-points, spin-polarised): 2.0 h on 32 vCPUs (AMD EPYC).", "PBEsol+U single point, 3 runs (40 atoms, spin-polarised): from 13 s (24 k-points) to 36 s (84 k-points) on 16 vCPUs (AMD EPYC), summing to 66 s.", "PBEsol+U search for the lowest filling of the orbitals (40 atoms, 6 k-points, spin-polarised, light settings): 3.6 min on 4 vCPUs (AMD EPYC).", "PBEsol+U relaxation (40 atoms, 24 k-points, spin-polarised, 6 steps): 32 s on 16 vCPUs (AMD EPYC).", "PBEsol+U single point with band energies, 2 runs (40 atoms, 84 k-points, spin-polarised): 29 s (bands at 10 k-points) and 36 s (bands at 47 k-points) on 16 vCPUs (AMD EPYC).", "PBEsol+U DFPT Γ-point phonons, permittivity and Born charges with their ground state (40 atoms, 45 k-points, 96-point k-mesh for the field's response in a reduced basis, spin-polarised): 2.9 h on 32 vCPUs (AMD EPYC).", "Together these used 300 vCPU-hours."]}}